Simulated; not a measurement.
{"formula": "MnTe2", "space_group": "Pa-3", "property": "relaxed structure and ground state", "method": {"name": "rev-vdW-DF2", "program": "VASP 6.6.1", "in_general": "The crystal is relaxed with density functional theory in VASP, a plane-wave PAW code, using rev-vdW-DF2, a nonlocal van der Waals functional, with spin. DFT starts from a learned potential's guess (PET-MAD or PET-OMat) where that lies near the starting structure, and from the starting structure too where the guess goes far. A few collinear magnetic orders are tried wherever a moment survives, and the relaxation keeps the starting symmetry unless such an order lowers it. All this is at 0 K, for perfectly ordered crystals, without zero-point energy, spin–orbit coupling or a Hubbard U. VASP gives the energies, forces and stresses, and our own optimiser moves the atoms and the cell, with the stress corrected for the finite cutoff.", "caveats": ["This functional's exchange is a GGA's, which makes a magnetic insulator's gap far too narrow, or closes it. In our test rev-vdW-DF2 gave NiCl₂ 1.0 eV, where HSE06 gave 4.2.", "The ground state's runs didn't search the filling of the open d or f shell, so a state of lower energy, perhaps with a gap, may have been missed."]}, "notes": ["This functional's exchange is a GGA's, which makes a magnetic insulator's gap far too narrow, or closes it. In our test rev-vdW-DF2 gave NiCl₂ 1.0 eV, where HSE06 gave 4.2."], "values": {"volume_Å3_per_atom": 23.18, "density_g_per_cm3": 7.41, "formation_energy_eV_per_atom": -0.126, "band_gap_eV": 0.0, "magnetic_order": "antiferromagnetic", "net_spin_moment_μB_per_formula_unit": 0.0, "largest_atomic_spin_moment_μB": 2.88}, "structure": {"cell": {"a": 6.528}, "sites": [["Mn", "4a", 0, 0, 0], ["Te", "8c", 0.3653, 0.3653, 0.3653]], "relaxed_in": "rev-vdW-DF2", "starting_structure": "a measured one from the Crystallography Open Database", "before_relaxation": {"space_group": "Pa-3", "cell": {"a": 6.943}, "sites": [["Mn", "4a", 0, 0, 0], ["Te", "8c", 0.386, 0.386, 0.386]]}}, "measured": ["Measured at an unlisted temperature: a = 6.943 Å (Elliott, Journal of the American Chemical Society, 1937; COD 1011352). Cells that old were often given in kX units, and so may be 0.2% too short. The relaxed volume is 16.9% smaller. In the measured cell, the relaxed fractional coordinates put every atom within 0.25 Å of its measured place. One Te atom's nearest Te in the measured crystal lies at 2.74 Å, and in the relaxed one those two lie 3.05 Å apart. Either the calculation or the measurement may be at fault, since published coordinates are often much less sure than the cell."], "notes_on_the_results": {"notes": ["Relaxed MnTe₂: space group Pa-3, 12 atoms in the primitive cell, 23.18 Å³ per atom, 7.41 g/cm³", "Neighbours: Mn has 6 Te at 2.69 Å [MnTe₆ octahedron, angles 84 to 96°]. Te has 3 Mn at 2.69 Å and 1 Te at 3.05 Å.", "DFT ends in this structure both from the starting structure and from a learned potential's guess.", "Formation energy: −0.126 eV per atom, from antiferromagnetic γ-Mn (space group I4/mmm, not its usual form) and trigonal Te (space group P3_121).", "Magnetism: antiferromagnetic, with no net moment. Spins are opposed in 2/3 of the Mn–Mn pairs at 4.62 Å and in 1/3 at 6.53 Å. The moments within atomic spheres, whose radii are about 0.4 of each atom's shortest bond and so grow with it, are Mn ±2.88 μB.", "This is the lowest state found from 18 collinear starts. On one structure close to the final one, rougher runs with fewer k-points give the states these energies in meV per Mn, by the share of Mn–Mn pairs that are opposed: this order (2/3 at 4.62 Å and 1/3 at 6.53 Å), −71; 2/3 at 4.62 Å and none at 6.53 Å, −47; half at 4.62 Å and all at 6.53 Å, −21; parallel, 0. With each relaxed and with the full k-points, this state lies 33 meV per Mn below parallel spins. The list leaves out further states, from +0.7 up.", "This order strains the crystal by up to 0.3% and shifts atoms by up to 0.02 Å, which is averaged out in the structure above.", "Band gap (rev-vdW-DF2): none, so it is a metal. The density of states at the Fermi level, averaged over about 0.1 eV, is 0.80 per eV per atom."]}, "run_times": {"this_calculation": ["VASP, rev-vdW-DF2 single point, 25 runs (12 atoms): from 45 s (3×3×3 k-mesh, spin-polarised, light settings) to 6.8 min (256 k-points, spin-polarised) on 16 vCPUs, summing to 60 min.", "VASP, rev-vdW-DF2 single point, 19 runs (24 atoms, spin-polarised): from 4.0 min (54 k-points, light settings) to 26 min (64 k-points, light settings) on 32 vCPUs, summing to 2.7 h.", "The learned potential PET-OMat, finite-difference Hessian to precondition DFT's relaxation, 12 runs: from 9 s to 13 s (both of those: 12 atoms) on 4 vCPUs (AMD EPYC), summing to 2.0 min.", "VASP, rev-vdW-DF2 relaxation, 9 runs (12 atoms, spin-polarised): from 3.8 min (5×5×5 k-mesh, 3 steps) to 17 min (5×5×5 k-mesh, 6 steps) on 16 vCPUs, summing to 85 min.", "VASP, rev-vdW-DF2 relaxation, 3 runs (24 atoms, 48 k-points, spin-polarised): from 17 min (5 steps) to 36 min (7 steps) on 32 vCPUs (AMD EPYC), summing to 84 min.", "VASP, rev-vdW-DF2 single point with band energies (24 atoms, 100 k-points, bands at 75 k-points, spin-polarised): 30 min on 32 vCPUs (AMD EPYC).", "Together these used 186 vCPU-hours."]}}